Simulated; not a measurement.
{"formula": "NiCr2S4", "space_group": "C2/m", "property": "band gap and magnetic moments under pressure", "method": {"name": "r²SCAN, from cells of slightly less and more volume with the shape and atoms relaxed, at 0 K", "program": "dft", "known_error": "In our tests of r²SCAN on nine mostly stiff crystals without moments, the gap's dE/d ln V was on average 1.0 eV from the measured one and its dE/dP 7 meV per GPa, though a soft crystal's error per GPa can be many times that, and those tests say nothing of a magnet's slopes."}, "notes": ["The remaining notes are on the crystal's structure and ground state.", "A real form can lie above another if it is made at high pressure or temperature. DFT can also misrank two forms, as r²SCAN puts rutile above anatase, and hcp Co above bcc.", "r²SCAN's large moments can open a gap in a chalcogenide or pnictide of Fe, Co or Ni that is really a metal, as FeSe is, though a real gap may also be over twice as wide.", "r²SCAN can choose the wrong magnetic order, or give one to a crystal that really has none."], "caution": "The crystal's structure or ground state is in some doubt; see the notes after the results.", "values": {"gap_slope_with_pressure_meV_per_GPa": -31.8, "gap_slope_with_log_volume_eV": 2.54, "least_direct_gap_slope_with_log_volume_eV": 1.46, "log_moment_slope_with_log_volume": 0.47, "hydrostatic_bulk_modulus_GPa": 79.9}, "structure": {"cell": {"a": 12.469, "b": 3.445, "c": 5.898, "beta": 117}, "sites": [["Ni", "2a", 0, 0, 0], ["Cr", "4i", 0.262, 0, 0.2818], ["S", "4i", 0.1208, 0, 0.4474], ["S", "4i", 0.3656, 0, 0.0214]], "relaxed_in": "r²SCAN", "starting_structure": "a calculated one from the Materials Project"}, "ground_state": {"method": "r²SCAN", "program": "dft", "energy_above_hull_meV_per_atom": 10, "band_gap_eV": 0.44, "magnetic_order": "antiferromagnetic"}, "notes_on_the_results": {"notes": ["With 2% less and more volume (steps of 0.02 in ln V), and the shape and atoms relaxed, in the same magnetic order, the pressure changes by +1.67 and −1.53 GPa, which is a bulk modulus of 79.9 GPa. Each 1% of volume changes a by 0.44%, b by 0.29% and c by 0.34%, and the angles too.", "The r²SCAN gap changes by −53 meV when squeezed and by +48 meV when stretched, so dE/d ln V is 2.54 eV and dE/dP is −31.8 meV per GPa.", "The least direct gap changes by −30 meV when squeezed and by +28 meV when stretched, so its dE/d ln V is 1.46 eV and its dE/dP is −18.3 meV per GPa.", "The integral of the spin density's size, which is 1.13 μB per atom, changes by −0.98% when squeezed and by +0.92% when stretched, so d ln m/d ln V is 0.47.", "The remaining notes are on the crystal's structure and ground state.", "The crystal lies 10 meV per atom above another structure of this formula, one from our own calculations in space group I4_1md.", "Against the structure on which the magnetic orders were first compared, the lowest one's relaxation strains the crystal by up to 1.7% and shifts atoms by up to 0.06 Å."]}, "run_times": {"this_property": ["r²SCAN relaxation in a fixed cell, 7 runs (14 atoms, 225 k-points, spin-polarised): from 17 s (1 step) to 32 s (4 steps) on 16 vCPUs (AMD EPYC), summing to 2.7 min.", "r²SCAN single point with band energies, 3 runs (14 atoms, 225 k-points, bands at 64 k-points, spin-polarised): 15 to 18 s each on 16 vCPUs (AMD EPYC), summing to 49 s.", "Together these used 57 vCPU-minutes."]}}